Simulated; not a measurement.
{"formula": "PrNi9In2", "space_group": "P4/mbm", "property": "Bader charges", "method": {"name": "r²SCAN, with Bader's analysis of the density", "program": "our DFT code", "known_error": "In our tests on ten compounds of lanthanides with 4f in the core, our DFT code's charge on the lanthanide was 0.03 to 0.08 e higher than VASP's, and no other element's differed by more."}, "notes": ["Sites are numbered by element in the order of the structure's list, and are given only where an element's atoms differ by 0.05 e or more.", "A Bader charge is not an oxidation state: in a salt it's usually smaller, and in an alloy it also counts how the atoms share the space.", "Our own script averages the atoms' charges, and gives any maximum of the density on a bond between two like atoms of a non-metal or metalloid to those atoms.", "Electrons between the atoms, as in an electride, count as an atom's unless the density has a maximum there.", "The remaining notes are on the crystal's structure and ground state.", "Pr is calculated as trivalent, with its 4f electrons held in the core, so their moment and levels are left out. Its PAW file is pslibrary's, regenerated with an added f projector that was set by agreement with VASP.", "r²SCAN can give a metal moments that are too large, or that the real one lacks, and can choose the wrong order."], "values": {"mean_charges_e": {"Pr": 1.53, "Ni": -0.26, "In": 0.4}, "charges_of_unlike_sites_e": {"Ni1": -0.15, "Ni2": -0.21, "Ni3": -0.33}, "mean_basin_volumes_Å3": {"Pr": 18.5, "Ni": 12.6, "In": 16.3}}, "structure": {"cell": {"a": 8.205, "c": 4.886}, "sites": [["Pr", "2a", 0, 0, 0], ["Ni", "2c", 0, 0.5, 0.5], ["Ni", "8j", 0.0666, 0.2096, 0.5], ["Ni", "8k", 0.1757, 0.6757, 0.2538], ["In", "4g", 0.3761, 0.8761, 0]], "relaxed_in": "r²SCAN", "starting_structure": "a calculated one from the Materials Project"}, "ground_state": {"method": "r²SCAN", "program": "our DFT code", "energy_above_hull_meV_per_atom": 0, "magnetic_order_without_4f_moments": "antiferromagnetic"}, "run_times": {"this_property": ["Our DFT code, r²SCAN single point with Bader charges (48 atoms, 150 k-points, spin-polarised): 3.6 min on 16 vCPUs (AMD EPYC)."]}}